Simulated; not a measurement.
{"property": "capture of carriers at a defect's level", "host": "α-quartz SiO₂", "formula": "SiO2", "space_group": "P3_221", "defect": "P on a site of Si next to a vacancy of O", "symbol": "P_Si–v_O", "level": "(+1/0)", "series": ["Capture at the levels of P_Si–v_O in α-quartz SiO₂", "Capture at the (+1/0) level of P_Si in α-quartz SiO₂, alone and with a neighbouring defect", "Capture at the (+1/0) level of v_O in α-quartz SiO₂, alone and with a neighbouring defect"], "method": "Every value is calculated by DFT, and not measured, in our plane-wave PAW DFT code. Each is under its method's name: the screened hybrid HSE06; DD-r²SCAN, which is r²SCAN with a share of 1/ε∞ = 0.417 of unscreened exact exchange; the middle-range hybrid HISS; or plain r²SCAN, whose gap is too narrow. The cell has 144 sites, on r²SCAN's lattice, with one mean-value k-point and smooth cutoffs centred on 510 eV (HSE06 and HISS) and 540 eV (DD-r²SCAN and r²SCAN). Each charge's start came from a search of many sites, shapes and spins in r²SCAN and HSE06, on an earlier build. HSE06 relaxed those starts. To find two states that a downhill path joins, one charge's structure is then given the other charge and relaxed. Each method relaxed both states at those spins, and followed each along the line through the minima, with closed shells kept unpolarised. Lower electronic states were searched for at both minima's structures, and not at the other points. The points take a looser SCF tolerance than the default, which moved a test's energy by under 0.2 meV. Where the carrier leaves its orbital on the defect, the difference of the two curves is extended as a straight line. Levels have Kumagai and Oba's correction (Phys. Rev. B 89, 195205), and count from that method's own band edges. The ions beyond the cell are added, as a second vibration that a point charge displaces, to the relaxation energies, Huang–Rhys factors, light, barriers and cross-sections. Cross-sections follow Alkauskas, Yan and Van de Walle (Phys. Rev. B 90, 075202), on each method's anharmonic curves. All take HSE06's electron–phonon coupling with the bands within 26 meV of the edge, uncorrected for the cell's charge, and a point charge's Sommerfeld factor at HSE06's harmonic mean mass. That analysis is by our own code. There is no spin–orbit coupling, dispersion term, vibrational entropy or narrowing of the gap by vibrations.", "lab_check": {"result": "This kind missed most of the marks that were set before it was compared with measurements. Only its levels passed. The figures are HSE06's, mostly for Si, Ge and GaN, and no gate oxide or silicon nitride was checked.", "levels": "Passed in HSE06 and DD-r²SCAN, and missed in the other two. 55 of 57 were found, and missed by 0.13 eV on average (10% of the gap), and by up to 0.67. DD-r²SCAN's missed by 0.13, HISS's by 0.18 and r²SCAN's by 0.28. Differences within a host missed by 0.14 eV, which is 90% of their mean size, though those over 0.2 eV had the right sign in 93% of pairs. The only three in oxides (Ga₂O₃ and ZnO) were all about 0.4 eV too shallow (34 to 71% of their depth). HSE06's gaps of GaN and AlN are 8% too narrow, and the other hybrids' 5 to 16% too wide. Oxides' gaps may be further off.", "relaxation_energies": "Missed. 20 were too large by 0.17 eV on average (53% of the measured mean), as an offset and not a factor, and the other hybrids' were larger still. In GaN about 0.07 eV of that comes from how the measured ones are defined. Changes within a host were good to 28%, and those over 0.1 eV had the right sign in 96% of pairs. Ten phonon energies were 37% too low, largely as they leave out the ions beyond the cell.", "light": "Missed. All 16 energies were too low, by 0.45 eV on average (17%; DD-r²SCAN's missed by 12% and HISS's by 11%) and by up to 1.3 in ZnO, though changes over 0.2 eV within a host all had the right sign. Ten widths in GaN were within 11% on average, but their order was unreliable.", "cross_sections": "Missed badly. 30 of 44 got a value. The 16 that release under three times their relaxation energy were off by a median factor of 10, and by up to 10⁵. The other 14 were off by a median factor of about 6,000, and by up to 10¹⁰ or more, nearly all too low, as were all 7 at attractive centres.", "barriers": "Missed. The cross-sections' own had a value for only 11, which missed by 0.02 eV on average, or as much as their size. Of the 16 classical barriers on the curves, 8 were under 0.1 eV, and the rest were 0.12 to 2.3 eV. So a high barrier or a small cross-section here doesn't show that the real capture is slow."}, "known_error": "A random sample, of 69 levels of 25 defects, was repeated in HSE06 in a cell about twice as large, at one k-point. In gaps over 2 eV the levels moved by 0.3% of the gap on average, the relaxation energies by 1.5% of their mean and the barriers by 5% of theirs. In narrower gaps those were 1.3%, 7% and 27%, the last mostly in a few cases. Cross-sections typically moved under twofold, but at worst by over 10⁵ (in Ge). By the later, fuller set of those repeats, about one in nine distances between the minima, and one in seven Huang–Rhys factors, moved by 10% or more. Searching 26 crossings in all coordinates changed their barriers by about 20% of their mean, and lowered 5 by over 0.1 eV. In a small cell, VASP's HSE06 repeated 172 sums of the two relaxation energies to 0.3% of their mean in the wider gaps, and to 0.5% in the narrower. In one more it ended in another electronic state, and was 55% higher. A barrier that rests on an extended curve is rough. Searching 61 defects again, with three times the random moves, found a lower state at 7 of their 183 stable charges (4%).", "definitions": "Q is the mass-weighted distance along the straight line from the higher charge's minimum (x = 0) to the lower's (x = 1). A charge's relaxation energy is its energy at the other's structure above its own minimum. Its phonon energy is from the cell's curvature along Q about that minimum, and its Huang–Rhys factor counts the phonons in its relaxation. A barrier on the curves is the least classical energy at which the two states meet, with the carrier at its band's edge. Tunnelling or a crossing off the line can make a real activation energy far lower, and a repulsive centre's field adds to it. Marcus's is (released − λ)²/4λ, for the mean relaxation energy λ, where the two are within twofold. A capture is inverted if it releases more than the final charge's relaxation energy. Light's energies are vertical ones, between the level and that band's edge. They're given where they lie in the gap and both charges keep the carrier on the defect, and don't show that it glows. A width is at half height, for a Gaussian. It takes one vibration along the line for all those in the cell, and so is narrower than they would give wherever soft and stiff ones both take part. A cross-section is for direct capture by many phonons alone, into one final structure, and is the coefficient over √(3kT/m), with the density-of-states mass. It leaves out capture through excited or hydrogen-like states, other vibrations, Auger capture and light, so a real one can be far larger. The carrier is taken to be in its band, though many oxides trap holes by themselves. A host's atom between the sites, with an empty site beside it, has sometimes just swung aside by about 1 Å, with its bonds whole. A small v is a vacancy.", "notes_with_values_in_HSE06_unless_they_name_another_method": ["Some of these results are doubtful; see the notes after them."], "band_gap_eV": {"HSE06": 7.82, "DD-r²SCAN": 10.58, "HISS": 8.97, "r²SCAN": 6.61}, "level_above_valence_band_eV": {"HSE06": 5.57, "DD-r²SCAN": 7.3, "HISS": 6.41, "r²SCAN": 4.6}, "distance_between_the_minima_u½Å": {"HSE06": 5.69, "DD-r²SCAN": 6.69, "HISS": 5.83, "r²SCAN": 5.94}, "longest_move_of_an_atom_Å": {"HSE06": 0.59, "DD-r²SCAN": 0.66, "HISS": 0.58, "r²SCAN": 0.61}, "part_of_each_relaxation_energy_from_ions_beyond_the_cell_eV": 0.33, "states": [{"charge": 1, "net_spin_μB": 0, "structure_in_HSE06": "One P lies on a 4-fold site of Si, with 3 O at 1.55 Å and 1 Si at 2.43 Å. A 2-fold site of O is empty, 1.40 Å from the P.", "relaxation_energy_eV": {"HSE06": 2.15, "DD-r²SCAN": 2.39, "HISS": 2.3, "r²SCAN": 2.08}, "phonon_energy_meV": {"HSE06": 23, "DD-r²SCAN": 22, "HISS": 23, "r²SCAN": 22}, "Huang_Rhys_factor": {"HSE06": 81.0, "DD-r²SCAN": 97.0, "HISS": 87.0, "r²SCAN": 82.0}}, {"charge": 0, "net_spin_μB": 1, "structure_in_HSE06": "One P lies on a 4-fold site of Si, with 3 O at 1.60 to 1.62 Å. A 2-fold site of O is empty, 1.50 Å from the P.", "relaxation_is_a_rough_one_from_an_extended_curve_in": "HSE06 and r²SCAN", "relaxation_energy_eV": {"HSE06": 2.32, "DD-r²SCAN": 2.54, "HISS": 2.43, "r²SCAN": 2.3}, "phonon_energy_meV": {"HSE06": 24, "DD-r²SCAN": 22, "HISS": 25, "r²SCAN": 23}, "Huang_Rhys_factor": {"HSE06": 85.0, "DD-r²SCAN": 100.0, "HISS": 88.0, "r²SCAN": 88.0}}], "electron_capture": {"reaction": "P_Si–v_O(+1) + e⁻ → P_Si–v_O(0)", "centre": "attractive", "energy_released_eV": {"HSE06": 2.25, "DD-r²SCAN": 3.28, "HISS": 2.56, "r²SCAN": 2.01}, "barrier_rests_on_an_extended_curve_in": "HSE06, DD-r²SCAN, HISS and r²SCAN", "barrier_on_the_curves_eV": {"HSE06": 0.0, "DD-r²SCAN": 0.05, "HISS": 0.0, "r²SCAN": 0.01}, "Marcus's_barrier_eV": {"HSE06": 0.0, "DD-r²SCAN": 0.07, "HISS": 0.0, "r²SCAN": 0.0}, "emitted_light_eV": {"DD-r²SCAN": 0.74, "HISS": 0.13}, "absorbed_light_that_frees_the_carrier_eV": {"HSE06": 4.4, "DD-r²SCAN": 5.67, "HISS": 4.86, "r²SCAN": 4.09}, "direct_multiphonon_cross_section_at_300_K_cm²": {"HSE06": 3.6e-14, "DD-r²SCAN": 1.2e-14, "HISS": 3.7e-14, "r²SCAN": 2.8e-14}, "its_range_among_the_hybrids_in_decades": 0.5, "in_HSE06": {"coupling_eV_per_u½Å": 0.0063, "coupling_taken_at": "P_Si–v_O(0)", "Sommerfeld_factor_at_300_K": 25.0, "coefficient_at_300_K_cm³_per_s": 6.1e-07, "cross_section_cm²": {"150 K": 8.7e-14, "450 K": 2.1e-14}, "its_activation_energy_near_300_K_eV": -0.03}}, "hole_capture": {"reaction": "P_Si–v_O(0) + h⁺ → P_Si–v_O(+1)", "centre": "neutral", "energy_released_eV": {"HSE06": 5.57, "DD-r²SCAN": 7.3, "HISS": 6.41, "r²SCAN": 4.6}, "barrier_on_the_curves_eV": {"DD-r²SCAN": "over 2.5", "HISS": "over 2.5"}, "Marcus's_barrier_eV": {"HSE06": 1.24, "DD-r²SCAN": 2.37, "HISS": 1.73, "r²SCAN": 0.66}, "emitted_light_eV": {"HSE06": 3.43, "DD-r²SCAN": 4.91, "HISS": 4.11, "r²SCAN": 2.52}, "its_width_at_0_K_eV": {"HSE06": 0.64, "DD-r²SCAN": 0.64, "HISS": 0.65, "r²SCAN": 0.62}, "absorbed_light_that_frees_the_carrier_eV": {"DD-r²SCAN": 9.84, "HISS": 8.84}, "direct_multiphonon_cross_section_at_300_K_cm²": {"HSE06": "under 1e-24", "DD-r²SCAN": "under 1e-24", "HISS": "under 1e-24", "r²SCAN": "under 1e-24"}, "in_HSE06": {"coupling_eV_per_u½Å": 0.0056, "coupling_taken_at": "P_Si–v_O(0)", "Sommerfeld_factor_at_300_K": 1.0}}, "agreement_between_methods": {"the_level_lies": {"in the gap's upper half": "HSE06, DD-r²SCAN, HISS and r²SCAN"}, "the_lower_barrier_on_the_curves_is": {"the electron's": "HSE06, DD-r²SCAN, HISS and r²SCAN"}, "the_electron's_capture_is": {"not inverted": "HSE06 and r²SCAN", "inverted": "DD-r²SCAN and HISS"}, "the_hole's_capture_is": {"inverted": "HSE06, DD-r²SCAN, HISS and r²SCAN"}, "range_of_λ_among_the_hybrids_as_percent_of_its_mean": 10}, "atoms_in_HSE06": {"orbital_that_takes_the_carrier": "By Löwdin's projections at x = 0.4 and one k-point, which can make like atoms differ, it has 43% on Si1 (mostly p), 26% on P1 (mostly p), 8% on O2 (mostly p) and 7% on O5 (mostly p), and 1% on the half of the atoms that is furthest from the defect.", "bonds_and_near_distances_that_change_most_Å_from_+1_to_0": ["Si1–P1 2.433 → 2.710", "O2–P1 1.551 → 1.623", "Si1–O4 1.587 → 1.637", "O1–P1 1.546 → 1.596", "Si2–O3 1.692 → 1.643", "O3–P1 1.551 → 1.597"], "shortest_distances_between_a_vacancy's_neighbours_Å": ["Si–P 2.43 → 2.71 (3.06 in the perfect crystal)"], "columns": "atom | place at x = 0, in Å from the defect's middle | move to x = 1, in Å | moments at x = 0 and 1, in μB | Bader charges likewise", "nearest_atoms": ["P1 | 0.21 -0.63 0.22 | -0.13 -0.05 0.21 | 0.00 0.20 | 2.50 2.45", "Si1 | -0.88 1.01 -1.21 | 0.07 0.11 -0.18 | 0.00 0.48 | 3.17 2.48", "O1 | 0.42 -1.82 -0.75 | -0.10 -0.06 0.14 | 0.00 0.01 | -1.63 -1.64", "O2 | -0.78 -1.13 1.31 | 0.11 -0.33 0.34 | 0.00 0.07 | -1.62 -1.61", "O3 | 1.53 -0.36 0.99 | 0.00 -0.08 0.05 | 0.00 0.01 | -1.62 -1.63", "O4 | -1.66 2.02 -0.27 | -0.06 0.12 -0.24 | 0.00 0.03 | -1.68 -1.68", "O5 | 0.03 1.76 -2.29 | -0.35 0.16 -0.44 | 0.00 0.08 | -1.67 -1.69", "Si2 | 2.62 -0.90 2.17 | 0.02 -0.04 -0.01 | 0.00 0.00 | 3.35 3.35", "O6 | -0.70 3.54 -4.22 | 0.03 0.33 -0.20 | 0.00 0.01 | -1.67 -1.67"]}, "curves_in_HSE06": {"columns": "x | Q in u½Å | the cell's energy in eV above its own minimum, of P_Si–v_O(+1) | of P_Si–v_O(0). Brackets mark a point that the curve leaves out, as one charge's electrons are changing their state there or before it, and a dash one that wasn't obtained.", "points": ["-1.04 | -5.89 | 2.607 | –", "-0.77 | -4.41 | 1.413 | –", "-0.52 | -2.97 | 0.616 | –", "-0.27 | -1.52 | 0.154 | (2.158)", "0.00 | 0.00 | 0.000 | (1.858)", "0.20 | 1.14 | 0.080 | 1.330", "0.40 | 2.28 | 0.311 | 0.780", "0.60 | 3.41 | 0.681 | 0.355", "0.80 | 4.55 | 1.184 | 0.091", "1.00 | 5.69 | 1.815 | 0.000", "1.25 | 7.12 | 2.788 | 0.146", "1.51 | 8.57 | 4.001 | 0.606", "1.77 | 10.05 | 5.462 | 1.406", "2.03 | 11.58 | 7.237 | 2.607"]}, "host_crystal": {"primitive_cell_Å": ["4.9192 0.0000 0.0000", "-2.4596 4.2602 0.0000", "0.0000 0.0000 5.4160"], "supercell_matrix": [[-2, 1, 0], [-2, -3, 0], [2, 1, 2]], "nearest_image_Å": 13, "means_over_directions_in_r²SCAN": {"optical_permittivity": 2.4, "static_permittivity": 4.5, "mean_longitudinal_optical_phonon_meV": 124}, "masses_of_one_band_and_valley_in_HSE06": {"electron": {"density_of_states": 0.49, "harmonic_mean": 0.49}, "hole": {"density_of_states": 4.2, "harmonic_mean": 3.0}}}, "notes_on_the_results": {"notes_with_values_in_HSE06_unless_they_name_another_method": ["This P_Si–v_O(0) lies 0.04 eV above the lowest that was found at that charge. The level between the two charges' lowest states is at 5.53 eV from the valence band's edge.", "In DD-r²SCAN and HISS the carrier changes its orbital on the defect between the minima. The curves keep to one orbital, so barriers beyond that change are less sure.", "In DD-r²SCAN and r²SCAN an atom moves by over 0.6 Å, so one straight vibration describes the change only roughly.", "A level that involves a strongly relaxed state can depend on the cell. "]}, "run_times": ["HSE06 relaxation and search for lower electronic states in our DFT code, 3 runs (143 atoms): 19 to 22 s each on one H200.", "HSE06 in our DFT code: both charges' relaxations, the points of both curves, and the searches for lower electronic states (143 atoms): 121 s on one H200.", "HSE06 relaxation of the perfect supercell, and band edges in the primitive cell, in our DFT code (144 atoms): 15 s on one H200.", "HSE06 electron–phonon couplings with the band edges in our DFT code (143 atoms): 115 s on one H200.", "DD-r²SCAN in our DFT code: both charges' relaxations, the points of both curves, and the searches for lower electronic states (143 atoms): 197 s on one H200.", "DD-r²SCAN relaxation of the perfect supercell, and band edges in the primitive cell, in our DFT code (144 atoms): 14 s on one H200.", "HISS in our DFT code: both charges' relaxations, the points of both curves, and the searches for lower electronic states (143 atoms): 186 s on one H200.", "HISS relaxation of the perfect supercell, and band edges in the primitive cell, in our DFT code (144 atoms): 24 s on one H200.", "r²SCAN in our DFT code: both charges' relaxations, the points of both curves, and the searches for lower electronic states (143 atoms): 515 s on 32 vCPUs (Intel Xeon).", "r²SCAN relaxation of the perfect supercell, and band edges in the primitive cell, in our DFT code (144 atoms): 10 s on 32 vCPUs (AMD EPYC)."]}